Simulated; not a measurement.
{"formula": "CaMn4Si5O15", "space_group": "P-1", "property": "effective masses", "method": {"name": "r²SCAN+U without spin–orbit coupling or phonons, as the bare bands' conductivity masses, averaged over each edge's carriers at 300 K", "program": "The DFT code and BoltzTraP2 26.3.1"}, "notes": ["A carrier's mass is the harmonic mean over directions.", "The distance to the next band is the least at one k-point, among the states within 0.1 eV of the edge.", "A density-of-states mass is that of one band with both spins which would hold as many carriers.", "The moments are held in their order, which a real crystal may have lost at 300 K. Another order, even of nearly the same energy, can halve or double a heavy mass.", "Values are capped at 50 mₑ. A heavier mass is only rough, and the interpolation's noise can make it far too light.", "These masses can depend strongly on the U, and with the same U two codes differed by a quarter in one of our tests. Real carriers in such a crystal may hop as small polarons, which are left out.", "Coordinates of k are in the reciprocal axes of the conventional cell.", "The remaining notes are on the crystal's structure and ground state.", "In our tests on oxides of divalent Mn or Ni, the gap in r²SCAN with a U was mostly too narrow, by up to 1.8 eV.", "r²SCAN+U can choose the wrong magnetic order, or give one to a crystal that really has none."], "caution": "Some of these results are doubtful; see the notes after them.", "structure": {"cell": {"a": 6.721, "b": 7.724, "c": 11.846, "alpha": 105.5, "beta": 92.39, "gamma": 93.79}, "sites": [["Ca", "2i", 0.1348, 0.0464, 0.192], ["Mn", "2i", 0.299, 0.3051, 0.4781], ["Mn", "2i", 0.3126, 0.4924, 0.7708], ["Mn", "2i", 0.3752, 0.683, 0.0552], ["Mn", "2i", 0.4671, 0.8828, 0.3517], ["Si", "2i", 0.0026, 0.7794, 0.3748], ["Si", "2i", 0.1377, 0.2705, 0.9704], ["Si", "2i", 0.2087, 0.4616, 0.2389], ["Si", "2i", 0.2533, 0.7466, 0.5896], ["Si", "2i", 0.3446, 0.9268, 0.8459], ["O", "2i", 0.0165, 0.5795, 0.2794], ["O", "2i", 0.0532, 0.7431, 0.5045], ["O", "2i", 0.0816, 0.7422, 0.0879], ["O", "2i", 0.1316, 0.3177, 0.1131], ["O", "2i", 0.1577, 0.9298, 0.352], ["O", "2i", 0.1985, 0.0563, 0.9354], ["O", "2i", 0.1994, 0.8638, 0.7222], ["O", "2i", 0.2354, 0.2017, 0.6313], ["O", "2i", 0.2467, 0.3269, 0.317], ["O", "2i", 0.3071, 0.5525, 0.6003], ["O", "2i", 0.3093, 0.4007, 0.9359], ["O", "2i", 0.3861, 0.7524, 0.8893], ["O", "2i", 0.3949, 0.6005, 0.2314], ["O", "2i", 0.4409, 0.8436, 0.5407], ["O", "2i", 0.4622, 0.9545, 0.1769]], "relaxed_in": "r²SCAN+U (U = 1.7 eV on Mn)", "starting_structure": "a measured one from the Crystallography Open Database"}, "values": {"electron_mass_mₑ": 0.47, "electron_masses_by_direction_mₑ": {"at 6° from [111]": 0.45, "at 20° from a": 0.46, "at 21° from b": 0.49}, "electron_density_of_states_mass_mₑ": 0.37, "effective_density_of_conduction_states_at_300_K_per_cm3": 5.6e+18, "conduction_bottom_at": "Γ", "distance_to_the_next_conduction_band_of_its_spin_eV": 1.12, "distance_to_the_conduction_bottom_of_the_other_spin_eV": 0.02, "hole_mass_mₑ": 12, "hole_masses_by_direction_mₑ": {"at 3° from a": 5.0, "at 11° from b": 28, "at 9° from the normal to the ab plane": "over 50"}, "hole_density_of_states_mass_mₑ": 5.8, "effective_density_of_valence_states_at_300_K_per_cm3": 3.5e+20, "valence_top_at": "zone-boundary point k = (0.5, 0, −0.5)", "distance_to_the_next_valence_band_of_its_spin_eV": 0.03, "distance_to_the_valence_top_of_the_other_spin_eV": 0.07}, "ground_state": {"method": "r²SCAN+U", "program": "dft", "energy_above_hull_meV_per_atom": 0, "magnetic_order": "ferrimagnetic"}, "notes_on_the_results": {"notes": ["Holes, whose edge lies at the zone-boundary point k = (0.5, 0, −0.5): 4.99 mₑ at 3° from a, 28.3 at 11° from b and 92 at 9° from the normal to the ab plane, with a harmonic mean of 12.2. Their density-of-states mass, that of one band with both spins which would hold as many carriers as all their valleys do, is 5.80 mₑ. At the edge's own wavevector, the next band of its spin lies 0.05 eV lower. Among the states within 0.1 eV of the edge, that vertical distance falls to about 0.03 eV. The other spin's edge lies about 0.07 eV lower."], "on_the_method": {"known_error": "We have no test on magnets or on bands as narrow as its holes', whose masses depend strongly on the functional and the U, and whose real carriers often hop as small polarons."}}, "run_times": {"this_property": ["r²SCAN+U single point with band energies, 7 runs (50 atoms, 90 k-points, spin-polarised): from 2.8 min (bands at 46 k-points) to 7.3 min (bands at 248 k-points) on 16 vCPUs (AMD EPYC), summing to 40 min.", "BoltzTraP2, band interpolation and Boltzmann transport (50 atoms, 11 bands, 479 irreducible k-points): 6 s on 4 vCPUs (AMD EPYC).", "Together these used 11 vCPU-hours."]}}